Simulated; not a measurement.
{"formula": "Er2SiO5", "space_group": "P2_1/c", "property": "refractive index and optical absorption", "method": {"name": "r²SCAN by independent particles, moved to HSE06's gap, without excitons, local fields, phonons or spin–orbit coupling", "program": "our DFT code", "known_error": "We have no test with 4f electrons held in the core, and in our tests on 54 other crystals with direct gaps over 1.2 eV, it missed the refractive index measured below the gap by 3% on average."}, "notes": ["The 4f electrons of Er are held in the core, so every transition from or to them is missing, and the real crystal can absorb light below these onsets.", "The onsets share the error of HSE06's gap. In our tests on 19 crystals other than halides to which it gave over 6 eV, HSE06 missed the measured gap, mostly an edge of absorption, by 0.65 eV on average, and was usually too narrow.", "The remaining notes are on the crystal's structure and ground state.", "A real form can lie above another if it is made at high pressure or temperature. DFT can also misrank two forms, as r²SCAN puts rutile above anatase, and hcp Co above bcc.", "Er is calculated as trivalent, with its 4f electrons held in the core, so their moment and levels are left out. Its PAW file is pslibrary's, regenerated with an added f projector that was set by agreement with VASP.", "The gap in r²SCAN is usually too narrow, but the 4f levels that are left out, above all Pr's and Tb's, can really lie inside a wide gap, and make the real one narrower still."], "values": {"refractive_index_at_long_wavelengths": 1.82, "electronic_permittivity": 3.31, "refractive_index_at_589_nm": 1.84, "refractive_index_at_589_nm_by_polarisation": {"at 31° from a": 1.83, "along b": 1.84, "at 46° from c": 1.85}, "birefringence_at_long_wavelengths": 0.021, "birefringence_at_589_nm": 0.022, "abbe_number": 61, "onset_of_direct_absorption_at_1_per_μm_eV": 6.88, "onset_above_band_gap_eV": 0.36, "onset_of_direct_absorption_at_10_per_μm_eV": 7.49, "direct_absorption_at_589_nm_per_μm": 0, "efficiency_of_an_ideal_solar_cell_0.5_μm_thick_by_direct_absorption_percent": 0.0}, "measured": ["Measured on Er2OSiO4 (C2/c): refractive index 1.825 (at 589 nm, greatest principal value).", "Measured on Er2OSiO4 (C2/c): refractive index 1.807 (at 589 nm, least principal value)."], "structure": {"cell": {"a": 8.989, "b": 6.757, "c": 6.625, "beta": 105.17}, "sites": [["Er", "4e", 0.0292, 0.1242, 0.2318], ["Er", "4e", 0.371, 0.1389, 0.0495], ["Si", "4e", 0.2992, 0.5905, 0.0224], ["O", "4e", 0.1131, 0.1187, 0.9365], ["O", "4e", 0.114, 0.6371, 0.9894], ["O", "4e", 0.2905, 0.0704, 0.3314], ["O", "4e", 0.3734, 0.0536, 0.7189], ["O", "4e", 0.3953, 0.7124, 0.5151]], "relaxed_in": "r²SCAN", "starting_structure": "a measured one from the Crystallography Open Database"}, "ground_state": {"method": "r²SCAN", "program": "our DFT code", "energy_above_hull_meV_per_atom": 14, "magnetic_order_without_4f_moments": "none"}, "notes_on_the_results": {"notes": ["Every transition is moved up by 1.08 eV, which makes the least direct gap 6.73 eV, as in HSE06. The band gap in HSE06 is 6.52 eV, and without phonons nothing is absorbed between the two.", "The transition across r²SCAN's least direct gap, at Γ, is forbidden or nearly so: its Kane energy 2|p|²/m is under 0.01 eV. The first transition at that point whose mean Kane energy is 1 eV or more lies 0.04 eV higher.", "Some polarisation reaches 1 per μm at 6.78 eV, and at 7.15 eV all of them do, a spread of 0.36 eV. The first polarisation lies at 33° from c and the last at 12° from a, 84° apart.", "Up to 14 eV, the mean ε₂, smoothed by 0.1 eV, has a peak of 5.1 at 10.3 eV.", "The remaining notes are on the crystal's structure and ground state.", "The crystal lies 14 meV per atom above another structure of this formula, one from the Materials Project in space group C2/c."]}, "run_times": {"this_property": ["Our DFT code, HSE06 single point with band energies (32 atoms, 18 k-points, bands at 7 k-points): 5.0 min on 16 vCPUs (AMD EPYC).", "Our DFT code, r²SCAN single point with independent-particle optics (32 atoms, 48 k-points, 24-point k-mesh for the optics, 245 bands, k·p interpolation between the k-points): 55 s on 16 vCPUs (AMD EPYC).", "Our DFT code, r²SCAN single point with independent-particle optics (32 atoms, 48 k-points, 1 k-point for the optics, 102 empty bands): 21 s on 16 vCPUs (AMD EPYC).", "Together these used 1.7 vCPU-hours."]}}